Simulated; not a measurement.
{"formula": "Li4NiCo3(PO4)4", "space_group": "Pm", "property": "electric field gradients and quadrupole couplings", "method": {"name": "r²SCAN+U (U = 2.4 eV on Ni and 2.3 eV on Co)", "program": "our DFT code", "known_error": "In our tests on 74 crystals, none a known magnet or with a U, 83 quadrupole couplings lay typically 10% from the measured ones, but small ones can be far off, and in four salts with nearly degenerate d orbitals Fe's Mössbauer splittings were mostly 1.6 to 3 times too large."}, "notes": ["The gradients are for atoms at rest. Vzz is the tensor's principal value of largest size. A coupling is the size of eQVzz/h, for the isotope's tabulated quadrupole moment Q (Stone, IAEA, INDC(NDS)-0833, 2021). A site's number counts its element's sites in the structure's order.", "The gradient at Ni is less sure than the known error says. In our repeats of gradients over 0.3 × 10²¹ V/m² that passed our other checks, our DFT code's and VASP's sizes differed by over a quarter at 17 of 48 sites of Ni and 12 of 44 of Ir, against 4% of all others.", "The gradients are those of the magnetic state, whose order, uneven filling of the orbitals or slight distortion can give a site a gradient or an asymmetry that the structure's symmetry forbids. Where it makes a site's atoms differ, the largest is given. An NQR line leaves out the hyperfine field of that order, which would split it.", "The remaining notes are on the crystal's structure and ground state.", "In our tests on oxides, the gap in r²SCAN with a U missed measured ones by 0.5 eV on average, and was about as often too wide as too narrow.", "r²SCAN+U can choose the wrong magnetic order, or give one to a crystal that really has none."], "caution": "The crystal's structure or ground state is in some doubt; see the notes after the results.", "values": {"sites": {"Li1": {"Vzz_1e21_V_per_m2": -0.075, "asymmetry": 0.39, "isotope": "7Li", "quadrupole_coupling_size_MHz": 0.073, "highest_NQR_line_MHz": 0.037}, "Li2": {"Vzz_1e21_V_per_m2": -0.083, "asymmetry": 0.28, "isotope": "7Li", "quadrupole_coupling_size_MHz": 0.08, "highest_NQR_line_MHz": 0.041}, "Ni": {"Vzz_1e21_V_per_m2": -0.98, "asymmetry": 0.14, "isotope": "61Ni", "quadrupole_coupling_size_MHz": 3.83, "highest_NQR_line_MHz": 1.92}, "Co1": {"Vzz_1e21_V_per_m2": 10.2, "asymmetry": 0.44, "Vzz_axis": "at 60° to its shortest bond (to O)", "isotope": "59Co", "quadrupole_coupling_size_MHz": 103, "highest_NQR_line_MHz": 21.7}, "Co2": {"Vzz_1e21_V_per_m2": 10.2, "asymmetry": 0.44, "Vzz_axis": "at 61° to its shortest bond (to O)", "isotope": "59Co", "quadrupole_coupling_size_MHz": 104, "highest_NQR_line_MHz": 21.8}, "Co3": {"Vzz_1e21_V_per_m2": 10.4, "asymmetry": 0.48, "Vzz_axis": "at 60° to its shortest bond (to O)", "isotope": "59Co", "quadrupole_coupling_size_MHz": 106, "highest_NQR_line_MHz": 22.1}, "P1": {"Vzz_1e21_V_per_m2": -1.56, "asymmetry": 0.51}, "P2": {"Vzz_1e21_V_per_m2": -1.68, "asymmetry": 0.55}, "P3": {"Vzz_1e21_V_per_m2": -1.66, "asymmetry": 0.31}, "P4": {"Vzz_1e21_V_per_m2": -1.58, "asymmetry": 0.38}, "O1": {"Vzz_1e21_V_per_m2": 8.74, "asymmetry": 0.39, "isotope": "17O", "quadrupole_coupling_size_MHz": 5.41, "highest_NQR_line_MHz": 1.58}, "O2": {"Vzz_1e21_V_per_m2": 8.91, "asymmetry": 0.42, "isotope": "17O", "quadrupole_coupling_size_MHz": 5.51, "highest_NQR_line_MHz": 1.6}, "O3": {"Vzz_1e21_V_per_m2": 8.6, "asymmetry": 0.36, "isotope": "17O", "quadrupole_coupling_size_MHz": 5.32, "highest_NQR_line_MHz": 1.56}, "O4": {"Vzz_1e21_V_per_m2": 8.8, "asymmetry": 0.37, "isotope": "17O", "quadrupole_coupling_size_MHz": 5.45, "highest_NQR_line_MHz": 1.59}, "O5": {"Vzz_1e21_V_per_m2": 8.52, "asymmetry": 0.37, "isotope": "17O", "quadrupole_coupling_size_MHz": 5.27, "highest_NQR_line_MHz": 1.54}, "O6": {"Vzz_1e21_V_per_m2": 8.61, "asymmetry": 0.38, "isotope": "17O", "quadrupole_coupling_size_MHz": 5.33, "highest_NQR_line_MHz": 1.56}, "O7": {"Vzz_1e21_V_per_m2": 8.67, "asymmetry": 0.44, "isotope": "17O", "quadrupole_coupling_size_MHz": 5.37, "highest_NQR_line_MHz": 1.56}, "O8": {"Vzz_1e21_V_per_m2": 8.63, "asymmetry": 0.42, "isotope": "17O", "quadrupole_coupling_size_MHz": 5.34, "highest_NQR_line_MHz": 1.55}, "O9": {"Vzz_1e21_V_per_m2": 7.99, "asymmetry": 0.61, "isotope": "17O", "quadrupole_coupling_size_MHz": 4.95, "highest_NQR_line_MHz": 1.4}, "O10": {"Vzz_1e21_V_per_m2": 8.21, "asymmetry": 0.5, "isotope": "17O", "quadrupole_coupling_size_MHz": 5.08, "highest_NQR_line_MHz": 1.46}, "O11": {"Vzz_1e21_V_per_m2": 8.36, "asymmetry": 0.61, "isotope": "17O", "quadrupole_coupling_size_MHz": 5.17, "highest_NQR_line_MHz": 1.46}, "O12": {"Vzz_1e21_V_per_m2": 8.17, "asymmetry": 0.5, "isotope": "17O", "quadrupole_coupling_size_MHz": 5.06, "highest_NQR_line_MHz": 1.45}}}, "structure": {"cell": {"a": 4.697, "b": 5.908, "c": 10.141, "beta": 90.03}, "sites": [["Li", "2c", 0, 0.2489, 0], ["Li", "2c", 0.4994, 0.2508, 0.4984], ["Ni", "1a", 0.5185, 0, 0.2211], ["Co", "1a", 0.9814, 0, 0.7185], ["Co", "1b", 0.0211, 0.5, 0.2773], ["Co", "1b", 0.4793, 0.5, 0.78], ["P", "1a", 0.0848, 0, 0.401], ["P", "1a", 0.4181, 0, 0.9059], ["P", "1b", 0.5847, 0.5, 0.0926], ["P", "1b", 0.9162, 0.5, 0.5928], ["O", "1a", 0.2056, 0, 0.5423], ["O", "1a", 0.2966, 0, 0.0473], ["O", "1a", 0.7415, 0, 0.9013], ["O", "1a", 0.7605, 0, 0.3972], ["O", "1b", 0.24, 0.5, 0.5959], ["O", "1b", 0.261, 0.5, 0.0953], ["O", "1b", 0.7091, 0.5, 0.9518], ["O", "1b", 0.7934, 0.5, 0.4517], ["O", "2c", 0.2247, 0.2059, 0.3297], ["O", "2c", 0.2785, 0.2058, 0.8341], ["O", "2c", 0.7225, 0.2926, 0.1633], ["O", "2c", 0.7782, 0.2934, 0.6639]], "relaxed_in": "r²SCAN+U (U = 2.4 eV on Ni and 2.3 eV on Co)", "starting_structure": "a calculated one from the Materials Project"}, "ground_state": {"method": "r²SCAN+U", "program": "our DFT code", "energy_above_hull_meV_per_atom": 0, "magnetic_order": "ferrimagnetic"}, "notes_on_the_results": {"notes": ["By Löwdin's projections, Co1's d orbitals hold 7.21 electrons, and dxy + dx²−y² − (dxz + dyz)/2 − dz² is +0.33, with z along the axis of Vzz; Co2's d orbitals hold 7.21 electrons, and dxy + dx²−y² − (dxz + dyz)/2 − dz² is +0.31, with z along the axis of Vzz; Co3's d orbitals hold 7.21 electrons, and dxy + dx²−y² − (dxz + dyz)/2 − dz² is +0.32, with z along the axis of Vzz. These counts move charge from anions to cations, so they compare only between sites with like neighbours, and to about 0.03 electron. A positive imbalance makes Vzz more positive, but uneven p orbitals, which aren't counted, often outweigh it.", "The remaining notes are on the crystal's structure and ground state.", "The electrons with a U may settle in several states, and this is the lowest that a search found in this cell."]}, "run_times": {"this_property": ["Our DFT code, r²SCAN+U single point with electric field gradients (28 atoms, 128 k-points, spin-polarised): 97 s on 16 vCPUs (Intel Xeon).", "Our DFT code, r²SCAN+U single point (28 atoms, 128 k-points, spin-polarised): 2.3 min on 16 vCPUs (Intel Xeon).", "Together these used 63 vCPU-minutes."]}}